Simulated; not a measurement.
{"material": "amorphous SiO₂/largely crystalline HfO₂ with an oxide layer of 50% Bi and 50% Ge", "family": "dipole layers between amorphous silica and largely crystalline hafnia", "design": {"dopant": "Ge", "codopant": "Bi", "share": 50}, "added_cations_1e14_per_cm2": {"Bi": 3.63, "Ge": 3.63}, "method": "Learned potentials made this structure. NEP89 quenched the two films, and PET-MAD relaxed them, and then, with every mass set to 25 u, melted the middle of the stack at 5000 K, held it at 3200 K for 4.5 ps, cooled it to 1400 K in 9 ps and then to 100 K, and relaxed it. r²SCAN at 500 eV (PAW, Γ point, dipole correction) then relaxed it for up to 12 steps, towards 0.12 eV/Å. Atoms tagged 0 stayed where the potentials put them, and those tagged 2 moved as one body. The undoped stacks' and crystalline oxides' values were calculated beforehand in the DFT code, with the same PAW files. A threshold shift is the vacuum step of a blank, which is the same stack with a layer of HfO₂, less this stack's.", "check_against_measurements": "This method missed its check: for six elements, differences between mean shifts were 0.32 V off, where 0.25 was allowed and predicting no change gives 0.44. That supports a large change's direction, and not its size. The other quantities are unchecked. No measured shift was compared for Bi. No measured shift was compared for Ge.", "limits": "There is no silicon channel, gate metal or fixed charge, and the layer was put at the interface by hand. The potentials have no explicit long-range electrostatics. PET-MAD's energies favour large dipoles more than r²SCAN's do, so it probably exaggerates differences between layers. The slab's free faces can set its gap. The melt's height is fixed by an assumed volume for each oxide, which the added thickness mostly repeats.", "note": "This is one small glass. Its step scatters from glass to glass by 0.6 to 1.2 V, depending on the layer, so only the mean of many is a prediction. A state's shares are as the DFT code divides it among the atoms, and another division would give other shares.", "zero_of_the_shifts": "The blank only adds HfO₂ to HfO₂, which should shift nothing, yet its vacuum step lies 0.26 ± 0.05 V from that of the stack with no layer, for an unknown cause. So the zero of these shifts is unsure by about that much, and those from the blank were mostly more negative than the measured ones.", "threshold_shift_of_all_cells_V": {"mean": -0.493, "standard_error": 0.067, "cells": 128, "mean_from_the_stack_with_no_layer": -0.228}, "r2SCAN": {"vacuum_step_hafnia_less_silica_eV": -1.352, "slab_gap_eV": 4.028, "highest_filled_state_shares": {"O": 0.87, "Si": 0.0, "Hf": 0.05, "Ge": 0.0, "Bi": 0.08}, "lowest_empty_state_shares": {"O": 0.42, "Si": 0.01, "Hf": 0.03, "Ge": 0.01, "Bi": 0.53}, "threshold_shift_V": 0.604, "largest_force_left_eV_per_angstrom": 0.08, "dopants": {"Bi": {"effective_coordination_number": 3.83, "oxygen_bond_angstrom": 2.215, "share_of_its_oxygens_on_Si": 0.13, "share_of_its_oxygens_on_Hf": 0.67}, "Ge": {"effective_coordination_number": 4.17, "oxygen_bond_angstrom": 1.774, "share_of_its_oxygens_on_Si": 0.0, "share_of_its_oxygens_on_Hf": 0.82}}, "Si_O_Si_bridges": 47, "oxygens_on_one_Si": 3, "O_O_bonds": 0}, "structure_from_the_learned_potentials": {"cell_angstrom": [10.5, 10.5, 29.0], "elements": "O Si Si O Si Si O O O O O O O O Si Si O Si O O Si O Si O O O O O O O O O Si Si Si Si O Si O O O O O O O O O Si Si Si O O Si O Si Si Si O O Si O Si O O O O O O O O Si O O O O Hf O Hf Hf O O Hf O O Hf O O O O O O O O O Hf O O O O Hf Hf O Hf Hf Hf O O Hf O Hf O O Hf Hf Hf O Hf O Hf Hf O Hf O O O O O O O O O O O O Hf O O Hf O O Hf Hf O O O Ge O O O O O Bi Bi Ge O O O O Ge O Bi O O Ge O Bi", "tags": "0011110101001001111010101000011110000011100111111000010001011110000010012121122121112112222211121212122112222122222112121111111221211112222112121111111111111111111111", "positions_angstrom": [[3.792, 8.636, 7.555], [7.759, 6.128, 5.822], [9.881, 0.943, 9.238], [4.435, 6.779, 11.914], [10.438, 8.722, 8.77], [1.75, 9.873, 10.851], [2.529, 9.743, 5.626], [3.967, 5.285, 9.748], [0.84, 8.974, 7.429], [9.652, 7.313, 8.933], [9.82, 1.981, 7.957], [0.315, 0.647, 5.937], [0.844, 8.686, 10.124], [5.934, 2.507, 5.531], [5.158, 8.145, 8.296], [5.79, 0.468, 11.714], [7.893, 3.313, 11.764], [3.169, 1.177, 8.995], [4.59, 1.515, 12.093], [5.305, 6.587, 7.914], [0.846, 1.229, 13.005], [7.894, 6.068, 7.433], [3.572, 5.493, 11.324], [7.062, 10.428, 5.485], [6.488, 3.191, 9.575], [6.581, 5.103, 5.373], [7.075, 1.338, 7.683], [5.059, 8.904, 5.248], [7.426, 7.683, 5.412], [4.984, 8.32, 9.867], [2.799, 8.702, 11.616], [6.135, 0.625, 10.141], [7.446, 4.208, 10.445], [0.003, 4.905, 5.96], [1.467, 10.311, 6.71], [2.9, 5.617, 5.755], [6.392, 8.9, 7.553], [5.436, 4.038, 5.839], [3.946, 4.048, 12.005], [2.005, 5.717, 11.676], [8.741, 1.457, 10.267], [0.161, 3.307, 5.807], [8.515, 2.015, 5.634], [6.927, 5.509, 11.279], [1.124, 10.285, 12.384], [0.741, 0.725, 10.09], [3.08, 2.465, 10.038], [8.425, 1.781, 11.798], [6.094, 1.695, 8.919], [7.073, 1.446, 6.065], [10.377, 5.223, 7.559], [4.625, 1.343, 8.263], [3.629, 8.592, 5.919], [8.707, 4.816, 9.578], [6.535, 8.962, 5.914], [9.963, 1.967, 6.337], [4.356, 5.309, 8.178], [2.02, 2.263, 12.511], [9.2, 5.596, 5.239], [3.403, 2.552, 11.649], [3.085, 10.436, 10.034], [4.354, 8.346, 11.364], [9.392, 9.954, 8.762], [1.372, 5.433, 5.287], [4.016, 4.548, 5.168], [2.956, 5.472, 7.38], [5.168, 4.098, 7.454], [2.117, 0.875, 7.784], [9.839, 1.893, 12.629], [3.246, 7.139, 5.347], [9.157, 5.873, 8.412], [7.239, 0.857, 12.431], [4.387, 7.443, 23.832], [1.16, 4.228, 15.613], [0.889, 10.257, 23.788], [6.138, 10.464, 19.698], [6.354, 9.106, 18.233], [0.889, 3.637, 22.298], [4.389, 8.889, 22.311], [2.836, 4.539, 18.0], [6.141, 5.052, 21.816], [0.868, 7.883, 18.557], [4.383, 9.181, 20.05], [8.657, 3.422, 15.437], [4.388, 3.636, 22.3], [2.329, 9.968, 18.09], [6.167, 3.641, 18.179], [6.141, 10.302, 21.826], [0.888, 5.003, 23.773], [7.886, 10.257, 23.787], [7.891, 5.004, 23.773], [2.639, 5.051, 21.817], [7.957, 9.176, 20.202], [4.805, 0.927, 17.296], [2.596, 0.387, 19.843], [7.886, 2.199, 23.829], [7.916, 6.423, 19.748], [7.886, 7.444, 23.831], [3.336, 6.012, 15.527], [6.138, 6.299, 23.403], [7.972, 7.688, 18.095], [4.387, 2.197, 23.831], [0.889, 8.891, 22.313], [10.275, 3.455, 14.503], [0.489, 10.345, 16.303], [2.639, 2.522, 22.015], [9.639, 7.776, 22.021], [7.888, 8.89, 22.312], [9.637, 10.303, 21.831], [6.262, 5.123, 19.655], [6.138, 7.776, 22.02], [2.638, 10.303, 21.828], [9.638, 6.298, 23.403], [9.637, 1.056, 23.412], [2.638, 6.299, 23.403], [0.616, 1.242, 20.12], [9.64, 5.256, 19.72], [0.888, 2.199, 23.827], [9.514, 10.447, 19.664], [6.138, 1.052, 23.41], [2.745, 7.161, 18.437], [4.256, 2.809, 18.217], [0.41, 7.334, 14.078], [4.596, 6.418, 19.98], [0.956, 3.888, 20.107], [4.474, 1.242, 19.782], [9.687, 9.245, 18.028], [9.638, 2.524, 22.017], [4.392, 10.255, 23.785], [6.202, 6.53, 17.976], [4.39, 5.003, 23.773], [4.33, 3.922, 20.083], [9.803, 6.628, 18.17], [7.828, 1.082, 19.268], [4.698, 7.803, 18.471], [9.639, 5.051, 21.815], [6.137, 2.524, 22.016], [7.887, 3.638, 22.298], [2.639, 7.777, 22.021], [7.929, 3.971, 20.223], [2.759, 5.504, 19.768], [2.638, 1.054, 23.41], [0.87, 9.201, 20.144], [0.888, 7.443, 23.832], [9.669, 4.915, 13.147], [9.306, 7.982, 14.761], [9.653, 9.685, 14.998], [0.91, 6.403, 20.035], [4.16, 8.652, 16.561], [2.325, 2.067, 18.536], [10.327, 1.257, 17.677], [7.519, 5.49, 13.328], [2.582, 7.886, 14.99], [3.597, 10.31, 16.797], [8.322, 7.424, 16.078], [3.896, 3.184, 16.198], [8.399, 7.432, 13.293], [1.081, 8.314, 16.463], [2.796, 4.511, 16.198], [2.407, 0.016, 15.539], [0.154, 6.624, 12.066], [0.599, 1.494, 14.612], [5.33, 9.453, 12.114], [0.636, 2.551, 18.875], [9.777, 3.657, 18.305], [8.024, 2.581, 17.481]]}, "structure_after_r2SCAN": {"cell_angstrom": [10.5, 10.5, 29.0], "elements": "O Si Si O Si Si O O O O O O O O Si Si O Si O O Si O Si O O O O O O O O O Si Si Si Si O Si O O O O O O O O O Si Si Si O O Si O Si Si Si O O Si O Si O O O O O O O O Si O O O O Hf O Hf Hf O O Hf O O Hf O O O O O O O O O Hf O O O O Hf Hf O Hf Hf Hf O O Hf O Hf O O Hf Hf Hf O Hf O Hf Hf O Hf O O O O O O O O O O O O Hf O O Hf O O Hf Hf O O O Ge O O O O O Bi Bi Ge O O O O Ge O Bi O O Ge O Bi", "tags": "0011110101001001111010101000011110000011100111111000010001011110000010012121122121112112222211121212122112222122222112121111111221211112222112121111111111111111111111", "positions_angstrom": [[3.792, 8.636, 7.555], [7.759, 6.128, 5.822], [9.875, 0.934, 9.221], [4.511, 6.8, 11.895], [10.421, 8.732, 8.748], [1.778, 9.862, 10.79], [2.529, 9.743, 5.626], [4.017, 5.278, 9.742], [0.84, 8.974, 7.429], [9.643, 7.323, 8.905], [9.82, 1.981, 7.957], [0.315, 0.647, 5.937], [0.838, 8.68, 10.094], [5.934, 2.507, 5.531], [5.158, 8.145, 8.296], [5.829, 0.468, 11.709], [7.908, 3.307, 11.734], [3.174, 1.192, 8.982], [4.621, 1.505, 12.064], [5.305, 6.587, 7.914], [0.929, 1.256, 12.894], [7.894, 6.068, 7.433], [3.683, 5.482, 11.321], [7.062, 10.428, 5.485], [6.486, 3.176, 9.559], [6.581, 5.103, 5.373], [7.075, 1.338, 7.683], [5.059, 8.904, 5.248], [7.426, 7.683, 5.412], [5.059, 8.349, 9.857], [2.836, 8.66, 11.508], [6.156, 0.609, 10.13], [7.432, 4.201, 10.429], [0.003, 4.905, 5.96], [1.467, 10.311, 6.71], [2.9, 5.617, 5.755], [6.392, 8.9, 7.553], [5.436, 4.038, 5.839], [4.074, 4.039, 11.981], [2.128, 5.674, 11.669], [8.742, 1.44, 10.247], [0.161, 3.307, 5.807], [8.515, 2.015, 5.634], [6.865, 5.48, 11.229], [1.22, 10.312, 12.301], [0.746, 0.704, 10.038], [3.116, 2.484, 10.009], [8.45, 1.787, 11.775], [6.094, 1.686, 8.918], [7.073, 1.446, 6.065], [10.377, 5.223, 7.559], [4.625, 1.343, 8.263], [3.629, 8.592, 5.919], [8.715, 4.818, 9.577], [6.535, 8.962, 5.914], [9.963, 1.967, 6.337], [4.356, 5.309, 8.178], [2.054, 2.337, 12.412], [9.2, 5.596, 5.239], [3.476, 2.573, 11.614], [3.105, 10.44, 9.999], [4.411, 8.355, 11.328], [9.37, 9.952, 8.736], [1.372, 5.433, 5.287], [4.016, 4.548, 5.168], [2.956, 5.472, 7.38], [5.168, 4.098, 7.454], [2.117, 0.875, 7.784], [9.901, 1.914, 12.549], [3.246, 7.139, 5.347], [9.157, 5.873, 8.412], [7.278, 0.853, 12.421], [4.871, 7.215, 23.123], [1.448, 4.342, 15.089], [1.374, 10.029, 23.078], [6.595, 10.299, 19.046], [6.757, 9.007, 17.545], [1.373, 3.409, 21.588], [4.874, 8.661, 21.601], [3.297, 4.384, 17.31], [6.625, 4.824, 21.107], [1.324, 7.718, 17.869], [4.803, 9.023, 19.36], [8.841, 3.64, 15.234], [4.872, 3.408, 21.59], [2.759, 9.808, 17.406], [6.482, 3.616, 17.403], [6.625, 10.074, 21.117], [1.372, 4.775, 23.063], [8.371, 10.028, 23.078], [8.375, 4.776, 23.063], [3.123, 4.823, 21.107], [8.47, 8.894, 19.461], [5.13, 0.85, 16.44], [3.118, 0.204, 19.155], [8.37, 1.971, 23.119], [8.359, 6.191, 19.133], [8.37, 7.216, 23.122], [3.722, 5.932, 14.867], [6.622, 6.071, 22.693], [8.402, 7.584, 17.59], [4.871, 1.969, 23.121], [1.373, 8.662, 21.604], [10.411, 3.542, 14.233], [0.801, 10.233, 15.794], [3.124, 2.294, 21.306], [10.123, 7.548, 21.312], [8.373, 8.662, 21.602], [10.122, 10.075, 21.122], [6.634, 5.003, 18.937], [6.622, 7.548, 21.31], [3.122, 10.075, 21.119], [10.122, 6.069, 22.693], [10.121, 0.827, 22.702], [3.122, 6.07, 22.693], [1.184, 1.075, 19.561], [10.149, 5.112, 19.014], [1.373, 1.971, 23.118], [10.04, 10.303, 19.023], [6.622, 0.823, 22.7], [3.184, 6.98, 17.716], [4.657, 2.671, 17.39], [0.587, 7.365, 13.506], [5.029, 6.297, 19.288], [1.487, 3.714, 19.477], [4.99, 1.076, 18.987], [10.133, 9.104, 17.38], [10.122, 2.296, 21.308], [4.877, 10.027, 23.075], [6.633, 6.434, 17.341], [4.874, 4.774, 23.064], [4.782, 3.755, 19.384], [10.221, 6.503, 17.528], [8.286, 0.88, 18.827], [5.103, 7.696, 17.73], [10.124, 4.823, 21.106], [6.621, 2.295, 21.307], [8.371, 3.41, 21.589], [3.123, 7.549, 21.311], [8.388, 3.693, 19.329], [3.23, 5.331, 19.081], [3.123, 0.826, 22.701], [1.343, 9.013, 19.456], [1.373, 7.215, 23.122], [9.735, 4.934, 12.9], [9.543, 8.008, 14.235], [9.882, 9.691, 14.521], [1.381, 6.228, 19.347], [4.541, 8.542, 15.825], [2.787, 1.882, 17.832], [10.702, 1.063, 17.281], [7.63, 5.6, 13.249], [2.854, 7.769, 14.302], [3.942, 10.189, 16.03], [8.624, 7.321, 15.53], [4.176, 3.068, 15.399], [8.554, 7.477, 12.82], [1.418, 8.189, 15.824], [3.143, 4.445, 15.506], [2.676, -0.125, 14.848], [0.2, 6.489, 11.637], [0.723, 1.523, 14.495], [5.344, 9.461, 12.121], [1.149, 2.379, 18.284], [10.428, 3.565, 17.619], [8.435, 2.592, 17.222]]}, "run_times": ["melt and quench of 2 cells with the learned potential PET-MAD, 64 runs (166 atoms): 2,166 to 7,622 s each on 4 vCPUs (AMD EPYC, Intel Xeon).", "r²SCAN relaxation, 128 runs (166 atoms): 136 to 1,329 s each on 16 vCPUs (AMD EPYC, Intel Xeon).", "HSE06 single point, 4 runs (166 atoms): 404 to 640 s each on 16 vCPUs (AMD EPYC, Intel Xeon)."]}